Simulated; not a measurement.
{"material": "amorphous Si₆₀C₄₀ at 2.569 g/cm³", "family": "covalent amorphous films", "design": {"base": "Si", "second": "C", "second_percent": 40, "third": null, "third_percent": 0, "fourth": null, "fourth_percent": 0, "packing": 102}, "nominal_atomic_percent": {"C": 40.0, "Si": 60.0}, "method": "One cell of this glass, which learned potentials quenched from the melt and DFT then relaxed. One cell's values scatter about the glass's. Springs hindered gas molecules from forming while it was hot, and where there is Si they also hinder any O from bonding to C or H. The density is an input. So fast a quench leaves far more dangling bonds than a real film has, and the composition may really crystallise or unmix. VASP then calculated the cells in r²SCAN+rVV10 at one k-point, without spin. A cell counts as relaxed if no force is over 0.15 eV/Å. A learned potential proposes how the ions follow a strain or a field, and directions in which it slides are pinned. That can leave one cell's modulus a fifth too high. The moduli are Voigt's averages, an upper bound. Neighbours are counted within 0.4 Å of the sum of their covalent radii but not across four-membered rings, and their means are over the atoms other than hydrogen. The mean bond length averages each kind of bond's median, and leaves out bonds to hydrogen. The formation energy is from the elements' crystals and molecules, whose runs had their own cutoff and k-meshes, with no correction. The electrons' responses are plain r²SCAN's. The spectrum is of independent electrons on a finer mesh, with the empty bands raised by HSE06's shift. The index is at 633 nm, from ε∞ in a finite field, with that spectrum's dispersion. A defect's absorption can pull a cell's index below √ε∞.", "check_against_measurements": {"summary": "Against measurements on deposited films, at their measured densities, this method's mean error, and its root-mean-square error in a change, were: Young's modulus 15% high and 31% (9 cases, and 4 with no value); index 31% high and 76% (10 cases, and 7 with no value); dielectric constant κ 4% low and 23% (13 cases, and 1 with no value). Over amorphous materials of all sorts, they were 1% high and 2% for 50 bond lengths, and 1% high and 13% for 53 coordination numbers. The index did no better than predicting no change. No formation energy or thermal conductivity was compared.", "properties": {"Young's modulus": {"bar": "missed, with an error in a change of 31%, against a bar of 22% and 143% for predicting no change", "least_change_taken_as_resolved": "37%"}, "dielectric constant κ": {"bar": "missed, with an error in a change of 23%, against a bar of 15% and 40% for predicting no change", "least_change_taken_as_resolved": "27%"}, "mean bond length": {"bar": "missed, with an error in a change of 2.7% among films, against a bar of 2% and 22% for predicting no change", "least_change_taken_as_resolved": "4%"}, "mean coordination number": {"bar": "missed, with an error in a change of 13% (15% among films), against a bar of 10% and 69% for predicting no change", "least_change_taken_as_resolved": "17%"}}, "failed": {"refractive index": "an error in a change of 76%, against a bar of 3.5% and 18% for predicting no change"}}, "atoms_in_the_cell": {"C": 40, "Si": 60}, "density_g_per_cm3": 2.569, "youngs_modulus_gpa": 207.373, "mean_coordination": 3.9, "mean_bond_length_angstrom": 2.026, "formation_energy_ev_per_atom": 0.232, "pressure_gpa": -9.699, "static_dielectric_constant": 14.506, "refractive_index": 3.426, "bulk_modulus_gpa": 98.899, "shear_modulus_gpa": 90.12, "electronic_dielectric_constant": 10.334, "hse06_gap_between_levels_at_gamma_ev": 0.984, "failures": [], "structure_from_the_learned_potential": {"cubic_cell_side_angstrom": 11.186, "positions_angstrom": {"C": [[8.684, 5.336, 6.075], [2.364, 1.042, 3.721], [7.37, 2.73, 9.589], [3.795, 1.879, 6.586], [5.015, 10.496, 2.198], [7.763, 3.534, 3.759], [10.744, 2.661, 3.812], [6.053, 4.389, 0.983], [6.372, 3.068, 6.65], [7.864, 8.139, 6.633], [2.097, 10.61, 6.797], [0.841, 2.106, 6.507], [7.135, 5.485, 8.538], [10.626, 0.157, 8.23], [6.757, 7.535, 1.779], [7.746, 9.473, 3.697], [4.712, 0.656, 6.913], [4.282, 9.526, 4.605], [9.137, 3.666, 0.825], [3.924, 1.983, 0.993], [0.664, 2.221, 0.998], [9.982, 0.038, 5.6], [5.858, 0.088, 10.294], [9.138, 0.737, 10.746], [2.237, 4.172, 2.983], [2.12, 1.586, 9.255], [9.101, 2.484, 6.75], [9.916, 0.076, 2.562], [2.574, 4.047, 0.001], [0.923, 7.843, 10.074], [10.682, 3.02, 9.3], [5.02, 9.282, 7.73], [6.987, 1.501, 1.545], [6.961, 0.634, 4.637], [8.595, 5.136, 8.947], [5.042, 3.038, 3.773], [7.491, 0.059, 7.779], [7.299, 8.57, 9.485], [4.427, 3.739, 9.268], [10.417, 5.341, 3.393]], "Si": [[3.958, 10.117, 6.369], [3.216, 2.747, 8.178], [6.843, 6.112, 0.488], [1.408, 3.891, 6.526], [7.44, 0.888, 9.576], [2.269, 2.136, 11.118], [6.936, 9.34, 7.764], [4.761, 6.081, 6.28], [1.313, 4.132, 1.326], [4.433, 7.552, 8.311], [6.439, 9.578, 10.762], [0.46, 1.717, 8.349], [3.296, 10.533, 3.159], [9.409, 3.764, 2.851], [0.444, 4.59, 8.56], [4.21, 7.499, 4.39], [6.707, 2.016, 3.422], [2.656, 7.218, 9.929], [0.048, 10.219, 6.79], [8.178, 8.876, 1.959], [6.469, 1.105, 6.49], [4.415, 3.641, 0.091], [7.379, 3.076, 0.424], [10.481, 1.931, 5.548], [7.966, 3.613, 5.751], [9.135, 0.603, 7.173], [1.763, 9.396, 1.611], [4.787, 3.365, 5.698], [1.125, 9.657, 10.425], [9.79, 5.811, 7.65], [7.167, 6.298, 6.798], [10.652, 7.163, 11.014], [3.219, 7.569, 1.055], [0.239, 6.184, 1.992], [3.397, 2.569, 2.93], [8.492, 0.263, 1.242], [10.543, 9.439, 2.227], [5.274, 8.738, 1.326], [4.715, 10.909, 8.719], [6.15, 4.434, 2.995], [6.178, 3.785, 8.5], [5.345, 0.71, 0.931], [6.255, 6.778, 3.455], [8.807, 10.96, 4.191], [2.424, 10.934, 8.797], [9.731, 8.166, 7.392], [0.69, 4.179, 4.14], [6.338, 6.877, 9.55], [2.664, 4.902, 9.592], [9.197, 8.577, 9.685], [2.526, 6.181, 2.903], [5.986, 10.302, 3.851], [2.241, 1.121, 5.789], [7.909, 7.984, 4.758], [0.336, 1.363, 2.708], [9.441, 6.257, 4.658], [9.031, 5.35, 10.893], [10.267, 2.416, 11.082], [8.984, 3.288, 8.575], [10.223, 10.642, 9.905]]}}, "structure_relaxed_by_dft": {"cubic_cell_side_angstrom": 11.186, "positions_angstrom": {"C": [[8.694, 5.331, 6.094], [2.345, 1.021, 3.713], [7.357, 2.751, 9.598], [3.816, 1.85, 6.556], [5.02, 10.489, 2.186], [7.77, 3.542, 3.772], [10.767, 2.663, 3.833], [6.046, 4.386, 0.975], [6.373, 3.056, 6.665], [7.869, 8.136, 6.63], [2.095, 10.589, 6.798], [0.852, 2.097, 6.516], [7.121, 5.492, 8.526], [10.632, 0.155, 8.232], [6.733, 7.518, 1.785], [7.744, 9.451, 3.678], [4.718, 0.624, 6.886], [4.269, 9.509, 4.585], [9.144, 3.691, 0.848], [3.93, 1.985, 0.991], [0.657, 2.231, 1.003], [9.988, 0.033, 5.611], [5.862, 0.083, 10.301], [9.137, 0.76, 10.745], [2.252, 4.178, 2.981], [2.119, 1.607, 9.238], [9.099, 2.48, 6.771], [9.9, 0.057, 2.6], [2.565, 4.061, 0.009], [0.899, 7.892, 9.991], [10.675, 3.033, 9.303], [5.022, 9.266, 7.723], [7.004, 1.5, 1.553], [6.975, 0.616, 4.64], [8.584, 5.155, 8.952], [5.045, 3.022, 3.766], [7.498, 0.052, 7.787], [7.3, 8.566, 9.471], [4.383, 3.754, 9.251], [10.463, 5.349, 3.452]], "Si": [[3.959, 10.089, 6.36], [3.2, 2.749, 8.112], [6.822, 6.111, 0.478], [1.482, 3.877, 6.578], [7.441, 0.902, 9.575], [2.266, 2.145, 11.109], [6.935, 9.341, 7.753], [4.772, 6.087, 6.268], [1.296, 4.158, 1.335], [4.416, 7.551, 8.318], [6.472, 9.577, 10.766], [0.447, 1.716, 8.354], [3.28, 10.514, 3.128], [9.434, 3.764, 2.884], [0.438, 4.618, 8.557], [4.167, 7.486, 4.379], [6.718, 2.004, 3.43], [2.631, 7.248, 9.9], [0.059, 10.23, 6.788], [8.175, 8.847, 1.924], [6.476, 1.088, 6.485], [4.394, 3.636, 0.096], [7.384, 3.077, 0.444], [10.492, 1.932, 5.567], [7.964, 3.607, 5.769], [9.14, 0.602, 7.18], [1.741, 9.453, 1.552], [4.799, 3.341, 5.692], [1.124, 9.706, 10.398], [9.808, 5.843, 7.671], [7.174, 6.3, 6.803], [10.65, 7.186, 10.964], [3.199, 7.604, 1.017], [0.225, 6.293, 2.071], [3.39, 2.562, 2.916], [8.534, 0.282, 1.251], [10.602, 9.213, 2.462], [5.26, 8.721, 1.314], [4.715, 10.896, 8.709], [6.142, 4.416, 2.995], [6.156, 3.795, 8.494], [5.354, 0.71, 0.938], [6.212, 6.764, 3.472], [8.812, 10.946, 4.191], [2.418, 10.943, 8.782], [9.757, 8.181, 7.352], [0.739, 4.167, 4.176], [6.325, 6.881, 9.54], [2.645, 4.946, 9.613], [9.207, 8.571, 9.628], [2.552, 6.191, 2.854], [5.996, 10.288, 3.841], [2.239, 1.099, 5.776], [7.889, 7.965, 4.738], [0.318, 1.335, 2.71], [9.416, 6.246, 4.649], [9.041, 5.38, 10.91], [10.267, 2.434, 11.094], [8.972, 3.31, 8.593], [10.213, 10.648, 9.911]]}}, "run_times": ["melt and quenches on learned NEPs in LAMMPS, and an anneal on PET-MAD-S 1.6, 6 runs (100 atoms): 2,850 to 3,873 s each on 4 vCPUs (AMD EPYC, Intel Xeon).", "r²SCAN+rVV10 relaxation in VASP, 6 runs (100 atoms): 194 to 805 s each on 16 vCPUs (AMD EPYC, Intel Xeon).", "r²SCAN response to a field in VASP, 3 runs (100 atoms): 618 to 1,530 s each on 16 vCPUs (AMD EPYC, Intel Xeon).", "r²SCAN+rVV10 force constants in VASP, 3 runs (100 atoms): 358 to 576 s each on 16 vCPUs (AMD EPYC, Intel Xeon).", "r²SCAN+rVV10 elastic constants in VASP, 6 runs (100 atoms): 409 to 1,046 s each on 16 vCPUs (AMD EPYC, Intel Xeon).", "HSE06 levels in VASP, 4 runs (100 atoms): 73 to 770 s each on 16 vCPUs (AMD EPYC, Intel Xeon).", "r²SCAN optical spectrum in VASP, 4 runs (100 atoms): 283 to 611 s each on 16 vCPUs (AMD EPYC, Intel Xeon).", "r²SCAN response to a field in VASP, with no result: 75 s on 16 vCPUs (AMD EPYC)."]}